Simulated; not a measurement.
{"formula": "Au", "space_group": "Fm-3m", "property": "the elastic constants, and the bulk, shear and Young's moduli", "method": {"name": "small strains, starting from the crystal as relaxed in PBE+D3", "program": "our DFT code", "run_in": "PBE+D3", "as_run": ["Our DFT code strained the relaxed crystal, in PBE+D3."], "in_general": "The cell is strained slightly along each independent direction, its atoms are relaxed, and the elastic constants are read from the stresses, in the ground state's own method and magnetic order. The moduli are Hill's means for a dense polycrystal at 0 K. They say how a perfect crystal gives at first, and nothing of when it yields or breaks. Our DFT code, VASP or ABINIT gives the forces and stresses, and our own scripts fit the constants to them. Outside our DFT code they also relax the atoms, and they correct VASP's stress for its cutoff."}, "notes": ["Our DFT code strained the relaxed crystal, in PBE+D3."], "values": {"bulk_modulus_in_GPa": 164, "shear_modulus_in_GPa": 25, "Young's_modulus_in_GPa": 71}, "structure": {"cell": {"a": 4.102}, "sites": [["Au", "4a", 0, 0, 0]], "relaxed_in": "PBE+D3", "starting_structure": "a measured one from the Crystallography Open Database"}, "notes_on_the_results": {"notes": ["Elastic constants in GPa (atoms relaxed under strains of about 2%): C₁₁ = 182, C₁₂ = 154, C₄₄ = 36.6.", "A polycrystal, by Hill's mean: bulk modulus 164 GPa, shear modulus 24.8 GPa, Young's modulus 70.7 GPa, Poisson's ratio 0.43."]}, "run_times": {"this_calculation": ["Our DFT code, PBE+D3 relaxation in a fixed cell for the elastic constants, 2 runs (1 atom, 28×28×28 k-mesh, 1 step): 9 s each on 4 vCPUs (AMD EPYC)."]}}